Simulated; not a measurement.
{"formula": "TeO2", "space_group": "Pbca", "property": "band gap", "method": {"name": "HSE06, without phonons or spin–orbit coupling, but for the values that name the coupling", "program": "dft", "known_error": "In our tests on 150 semiconductors to which it gave 1 to 4 eV, HSE06 missed the measured gap by 0.3 eV on average, and was up to about 1 eV too narrow in ionic ones."}, "notes": ["The change that spin–orbit coupling makes to the gap is from HSE06 made self-consistent with it.", "In our tests on 16 gaps under 4 eV, HSE06 with the coupling was 0.2 eV narrower than measured on average, and it can be 1 eV narrower in an ionic crystal.", "The remaining notes are on the crystal's structure and ground state.", "A real form can lie above another if it is made at high pressure or temperature. DFT can also misrank two forms, as r²SCAN puts rutile above anatase, and hcp Co above bcc."], "structure": {"cell": {"a": 5.358, "b": 5.611, "c": 12.159}, "sites": [["Te", "8c", 0.0205, 0.123, 0.1177], ["O", "8c", 0.139, 0.1697, 0.9715], ["O", "8c", 0.2137, 0.0808, 0.6666]], "relaxed_in": "r²SCAN+rVV10", "starting_structure": "a measured one from the Crystallography Open Database"}, "values": {"band_gap_eV": 3.29, "gap_type": "direct", "valence_top_at": "Γ", "conduction_bottom_at": "Γ", "least_direct_gap_eV": 3.29, "band_gap_with_spin_orbit_eV": 3.21, "least_direct_gap_with_spin_orbit_eV": 3.21}, "measured": ["Measured: optical gap 3.7 eV (optical absorption)."], "ground_state": {"method": "r²SCAN+rVV10", "program": "dft", "energy_above_hull_meV_per_atom": 7, "band_gap_eV": 2.56, "band_gap_with_spin_orbit_eV": 2.49, "magnetic_order": "none"}, "notes_on_the_results": {"notes": ["The remaining notes are on the crystal's structure and ground state.", "The crystal lies 7 meV per atom above another structure of this formula, a measured one (COD 1530871) in space group P4_32_12, whose strongest bonds, judged by their lengths, form a three-dimensional network."]}, "run_times": {"this_property": ["HSE06 single point with band energies (24 atoms, 24 k-points, bands at 1 k-point): 2.3 min on 16 vCPUs (AMD EPYC).", "HSE06 single point (24 atoms, 12 k-points): 40 s on 16 vCPUs (Intel Xeon).", "HSE06+SOC single point (24 atoms, 12 k-points): 8.3 min on 16 vCPUs (Intel Xeon).", "Together these used 3.0 vCPU-hours."]}}